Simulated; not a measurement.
{"formula": "YGaAl", "space_group": "C2/m", "property": "electric field gradients and quadrupole couplings", "method": {"name": "r²SCAN", "program": "dft", "known_error": "In our tests on 74 crystals, 83 quadrupole couplings of various elements lay typically 10% from the measured ones, and within 25% four times in five, though small ones can be far off."}, "notes": ["The gradients are for atoms at rest. Vzz is the tensor's principal value of largest size. A coupling is the size of eQVzz/h, for the isotope's tabulated quadrupole moment Q (Stone, IAEA, INDC(NDS)-0833, 2021)."], "caution": "Some of these results are doubtful; see the notes after them.", "values": {"sites": {"Y": {"Vzz_1e21_V_per_m2": -1.16, "asymmetry": 0.27}, "Ga": {"Vzz_1e21_V_per_m2": 5.79, "asymmetry": 0.1, "isotope": "69Ga", "quadrupole_coupling_size_MHz": 23.9, "highest_NQR_line_MHz": 12.0}, "Al": {"Vzz_1e21_V_per_m2": 1.27, "asymmetry": 0.17, "Vzz_axis": "at 71° to its shortest bond (to Ga)", "isotope": "27Al", "quadrupole_coupling_size_MHz": 4.52, "highest_NQR_line_MHz": 1.35}}}, "structure": {"cell": {"a": 10.636, "b": 4.262, "c": 7.055, "beta": 129.62}, "sites": [["Y", "4i", 0.0604, 0, 0.314], ["Ga", "4i", 0.338, 0, 0.2924], ["Al", "4i", 0.3362, 0, 0.901]], "relaxed_in": "r²SCAN", "starting_structure": "a calculated one from the Alexandria database"}, "ground_state": {"method": "r²SCAN", "program": "dft", "energy_above_hull_meV_per_atom": 34, "magnetic_order": "none"}, "notes_on_the_results": {"notes": ["By Löwdin's projections, Al's p orbital along the axis of Vzz holds 0.70 electrons, and the two across it 0.76 each on average. These counts move charge from anions to cations, so they compare only between sites with like neighbours, and to about 0.03 electron. In our tests an imbalance of under 0.2 electron followed the gradient poorly.", "At Y and Ga, a coarser mesh of k-points may change the gradient by up to a quarter, or by 0.04 × 10²¹ V/m² where it is small.", "The remaining notes are on the crystal's structure and ground state.", "Another structure of this formula, one built by analogy with a form of TmGaAl, in space group P-6m2, lies 15 meV per atom below the crystal."]}, "run_times": {"this_property": ["r²SCAN single point with electric field gradients, 2 runs (6 atoms): 11 s (1,512 k-points) and 20 s (3,456 k-points) on 16 vCPUs (AMD EPYC).", "r²SCAN single point (6 atoms, 720 k-points): 25 s on 4 vCPUs (AMD EPYC).", "Together these used 9.9 vCPU-minutes."]}}